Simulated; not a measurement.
{"formula": "SrZnAsF", "space_group": "P4/nmm", "property": "orbital make-up of the electronic states", "method": {"name": "r²SCAN, with Löwdin's projections of the states", "program": "our DFT code", "known_error": "In our tests on 61 crystals, our DFT code and VASP agreed within 0.05 eV on a centre and 1 point on a share nine times in ten, but another choice of orbitals often changes a share by 10 to 60% of itself, and typically moves a centre by 0.1 eV, or by 0.3 for an early metal's d and 0.7 for a metal's p."}, "notes": ["Our DFT code projects the states on free atoms' orbitals, made orthogonal by Löwdin's method, and our own script averages over energy, so counts and shares are approximate.", "A shell's centre is the mean energy of the middle 80% of its filled states, over all its element's atoms, and its marks are the means around their 10% and 90% points. Its count includes its share of the bonds, so a formally empty shell has one too.", "What a shell has below the lowest energy that is counted, as in the 2s bands of N, O and F, is left out, so its count can be short.", "In our tests against measurement (in arXiv:1505.05245 and arXiv:2007.11150), r²SCAN put the d states of Zn and Cd 1.6 to 3.2 eV too high.", "Energies are from the valence-band top, and states are counted down to −12 eV, or −17 for Zn 3d and As 4s. A shell may have gaps between its marks, so its centre is a mean and needn't be a level. Weight in a distant band can pull a mark far out, and the centre too.", "The shares of the highest filled and the lowest empty state are means over any states that are degenerate with them. Those within 0.3 eV can differ, since a flatter band nearby can outweigh that state.", "The empty d shell of Sr is projected on for the shares, and not for the counts.", "The d shell of Sr is wide enough to take in part of the neighbours' states, so its weight in the filled states can be too high."], "caution": "Some of these results are doubtful; see the notes after them.", "structure": {"origin_choice": 2, "cell": {"a": 4.098, "c": 9.123}, "sites": [["Sr", "2c", 0.25, 0.25, 0.3467], ["Zn", "2a", 0.75, 0.25, 0], ["As", "2c", 0.25, 0.25, 0.8317], ["F", "2b", 0.75, 0.25, 0.5]], "relaxed_in": "r²SCAN", "starting_structure": "a calculated one from the Materials Project"}, "values": {"filled_shells": {"Zn 3d": {"electrons_per_atom": 10.0, "centre_eV": -7.29, "lower_mark_eV": -7.6, "upper_mark_eV": -7.0}, "As 4s": {"electrons_per_atom": 1.8, "centre_eV": -10.61, "lower_mark_eV": -11.6, "upper_mark_eV": -5.7}, "As 4p": {"electrons_per_atom": 4.8, "centre_eV": -2.42, "lower_mark_eV": -5.3, "upper_mark_eV": -0.8}, "F 2p": {"electrons_per_atom": 5.8, "centre_eV": -6.11, "lower_mark_eV": -6.6, "upper_mark_eV": -5.5}}, "shares_within_0.3_eV_of_the_valence_band_top_percent": {"As 4p": 85, "Sr 4d": 7, "Zn 3d": 4, "F 2p": 1, "the rest": 3}, "shares_within_0.3_eV_of_the_conduction_band_bottom_percent": {"Sr 4d": 16, "As 4p": 3, "Zn 3d": 1, "F 2p": 1, "the rest": 79}, "shares_of_the_highest_filled_state_percent": {"As 4p": 87, "Sr 4d": 7, "Zn 3d": 4, "F 2p": 1, "the rest": 1}, "shares_of_the_lowest_empty_state_percent": {"Sr 4d": 19, "Zn 3d": 1, "the rest": 81}}, "ground_state": {"method": "r²SCAN", "program": "our DFT code", "energy_above_hull_meV_per_atom": 0, "magnetic_order": "none"}, "notes_on_the_results": {"notes": ["The rest of the states lies in shells that aren't named, such as most elements' outer s, or in no orbital, as between the atoms. At the conduction-band bottom it is so large that the named shells are a poor description. Most metals' empty p shells aren't projected on, so their neighbours' counts and shares take in part of that weight.", "The remaining notes are on the crystal's structure and ground state.", "At its size, the gap in r²SCAN is typically 20 to 40% too narrow, by our tests, and can be under half the real one."]}, "run_times": {"this_property": ["Our DFT code, r²SCAN single point with density of states, 2 runs (8 atoms, 108 k-points, 1,176-point k-mesh for the density of states): 6 to 12 s each on 16 vCPUs (AMD EPYC).", "Of these, the runs added for the analysis of the shells used 96 vCPU-seconds.", "Of these, the runs added for the analysis of the band edges used 3.2 vCPU-minutes."]}}